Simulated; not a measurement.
{"formula": "SrTiO3", "space_group": "Pm-3m", "property": "a dopant's or impurity's charge states, levels and formation energy", "of": {"defect": "Gd on Sr's site"}, "series": ["Guests on Sr's site in SrTiO3 (Pm-3m)", "Gd on Sr's site in different crystals"], "results": {"r²SCAN": {"method": {"name": "r²SCAN supercell at one k-point, searched from several starting structures in PBEsol, corrected for its size, and set against HSE06's band edges, with the energies of the states that are stable or nearly so from a larger supercell of 130 atoms, with the 4f electrons of Gd held in the core, as many as Gd³⁺ has", "program": "VASP 6.6.1 for the supercells and the alignment of the band edges, and our DFT code for the host's permittivities, gap in HSE06 and competing phases, with our own scripts for the search, the relaxations and the size correction", "known_error": "As it's run here, 16 levels of single donors were 0.12 eV from measured ones on average, or 39% of their mean depth. It gave no value for 4 more, which may be the harder ones. The tests of the method as it's run here weren't blind: the calculation, and our rules for which values count, were refined after results on those cases had been seen, though nothing was fitted to them. With earlier builds and no larger supercell, a blind test missed our pass mark on 20 donors, whose depths were 0.15 eV from measured ones on average (75% of the mean depth). Any level at which the 4f shell of Gd gains or loses an electron is missing, and so is any charge that needs one. Formation energies were checked only for 8 interstitial 3d metals in Si, and were 0.43 eV (16%) from measured ones on average, and mostly too low.", "formation_energies": "They are VASP's, all raised by 0.20 eV, which is our DFT code's difference from it on single points at a charge of +1, each with its own elements. That is because VASP's PAW files here are lighter."}, "values": {"host_band_gap_in_HSE06_eV": 3.33, "stable_charges": [1, 0], "further_charges_may_be_stable": true, "transition_levels": [{"charges": "+1/0", "rests_on": "a hydrogen-like model with r²SCAN's band mass", "above_valence_band_eV": 3.33, "below_conduction_band_eV": 0.0, "kind": "shallow donor"}], "formation_energy_with_fermi_level_at_valence_band_top_eV": {"+1": -3.36, "0": -0.03}, "formation_energy_with_fermi_level_in_mid_gap_eV": -1.69, "growth_for_these_energies": {"favours_the_defect": "most", "chemical_potentials_from_elements_at_0_K_eV": {"Gd": -2.57, "Sr": -2.26}, "in_equilibrium_with": ["solid TiO from the Materials Project", "solid Gd₂TiO₅ from the Materials Project"]}}, "bader_charges": {"method": "Bader's partition of r²SCAN's density in our DFT code, on VASP's structures and spins, in units of e. They are usually much smaller than formal charges.", "by_the_cell's_charge": {"+1": {"guest": 2.24, "atom_that_it_replaces": 1.63, "nearest_neighbours": [{"element": "O", "count": 9, "mean_charge": -1.32, "in_the_perfect_crystal": -1.32}]}}}, "second_code": {"method": "Our DFT code repeated the stable states in r²SCAN as single points on VASP's structures and spins, with its own PAW files and its own energies of the elements. It then searched each for a lower electronic state, with the spin free and the atoms held. The structures, the band edges, any change in a larger supercell and any hydrogen-like estimate are taken from the first calculation, so those aren't checked.", "formation_energy_from_the_elements_in_mid_gap": {"VASP_eV": -2.2, "dft_eV": -2.0, "difference_as_percent": 9.1}, "search_by_charge": {"+1": "It found no state more than 0.05 eV lower."}}}, "HSE06": {"method": {"name": "HSE06 supercell at one k-point, with the atoms relaxed from where r²SCAN left them after a search in PBEsol, and corrected for its size, with r²SCAN's changes of energy in a larger supercell of 130 atoms, with the 4f electrons of Gd held in the core, as many as Gd³⁺ has", "program": "Our DFT code, after the semilocal runs in VASP 6.6.1, with our own scripts for the search, the relaxations and the size correction", "known_error": "As it's run here, 19 levels of single donors were 0.10 eV from measured ones on average, or 32% of their mean depth. It gave no value for 1 more, which may be the harder ones. The tests of the method as it's run here weren't blind: the calculation, and our rules for which values count, were refined after results on those cases had been seen, though nothing was fitted to them. With an earlier build of VASP, no larger supercell and the atoms held, a blind test missed our pass mark on 20 donors, whose depths were 0.13 eV from measured ones on average (59% of the mean depth). Any level at which the 4f shell of Gd gains or loses an electron is missing, and so is any charge that needs one."}, "values": {"host_band_gap_eV": 3.33, "stable_charges": [1, 0], "further_charges_may_be_stable": true, "transition_levels": [{"charges": "+1/0", "rests_on": "a hydrogen-like model with r²SCAN's band mass", "above_valence_band_eV": 3.33, "below_conduction_band_eV": 0.0, "kind": "shallow donor"}]}}, "DD-RSH-CAM": {"method": {"name": "DD-RSH-CAM supercell at one k-point, with the atoms relaxed from where r²SCAN left them after a search in PBEsol, and corrected for its size, with r²SCAN's changes of energy in a larger supercell of 130 atoms, with the 4f electrons of Gd held in the core, as many as Gd³⁺ has", "program": "Our DFT code, after the semilocal runs in VASP 6.6.1, with our own scripts for the search, the relaxations and the size correction", "known_error": "As it's run here, 20 levels of single donors were 0.15 eV from measured ones on average, or 50% of their mean depth, and mostly too deep. The tests of the method as it's run here weren't blind: the calculation, and our rules for which values count, were refined after results on those cases had been seen, though nothing was fitted to them. With an earlier build of VASP, no larger supercell and the atoms held, a blind test missed our pass mark on 17 donors, whose depths were 0.19 eV from measured ones on average (79% of the mean depth). Any level at which the 4f shell of Gd gains or loses an electron is missing, and so is any charge that needs one."}, "values": {"host_band_gap_eV": 4.27, "stable_charges": [1, 0], "further_charges_may_be_stable": true, "transition_levels": [{"charges": "+1/0", "above_valence_band_eV": 3.94, "below_conduction_band_eV": 0.33}], "capture_of_a_carrier": {"charge_before": 0, "captures": "hole", "zero_phonon_line_eV": 3.94, "relaxation_energy_eV": 0.75, "mean_phonon_energy_meV": 94, "huang_rhys_factor": 8.0, "classical_barrier_to_nonradiative_capture_eV": 3.38, "emission_peak_if_radiative_eV": 3.19, "emission_width_at_300_K_eV": 0.64}}}}, "agreement": "The functionals r²SCAN, HSE06 and DD-RSH-CAM agree that this defect can turn positive (a donor level), and that it is stable at a charge of +1 and 0. A level counts here however deep it is, and needn't dope the crystal. Further charges may be stable in each. The one level that can be compared is (+1/0): r²SCAN, HSE06 and DD-RSH-CAM put it 100%, 100% and 92% of the way up their gaps, and differ by 8% of the gap. In r²SCAN and HSE06 it is taken as shallow, with a hydrogen-like model's depth. These results aren't independent: the hybrids start from r²SCAN's structures and spins, or from each other's, and try no other charge, and r²SCAN takes HSE06's band edges.", "formation_energy_from_the_elements_in_mid_gap": {"about": "The guest comes from its element at 0 K, and any atom that it replaces returns to its own, so no compound limits their chemical potentials. The Fermi level is in the middle of HSE06's gap, and each method has its own lowest charge there. The elements have r²SCAN's structures and magnetic orders in each method, but for weak moments and moves worth under 0.05 eV, and any change that r²SCAN found in a larger supercell is added in each. Unless it's noted otherwise, the r²SCAN and rev-vdW-DF2 values are VASP's, shifted by our DFT code's difference from it on single points in r²SCAN. The HSE06 value comes from the same code and supercells as its levels, with no dispersion forces. The rev-vdW-DF2 value comes from single points in VASP on r²SCAN's structures and spins, at each charge within 0.5 eV of the lowest in r²SCAN. HSE06's and rev-vdW-DF2's formation energies haven't been checked against measurements. The 4f electrons of Gd are held in the core, in the metal too, which may move all these values alike by some tenths of an eV.", "r²SCAN": {"program": "VASP, shifted towards our DFT code", "charge": 1, "energy_eV": -2.0}, "HSE06": {"program": "our DFT code", "charge": 1, "energy_eV": -2.17, "by_charge_with_fermi_level_at_valence_band_top_eV": {"+1": -3.83}}, "rev-vdW-DF2": {"program": "VASP, shifted towards our DFT code", "charge": 1, "energy_eV": -1.77}, "agreement": {"on_the_sign": "they agree", "spread_eV": 0.4, "spread_as_percent_of_the_mean_size": 20}}, "explaining_quantities": {"about": "These are for the first supercell, and the charges that came out stable, except those whose energy is only an estimate. Each functional relaxes from the last one's structure, and stops once it's predicted to gain under 8 meV more (16 in r²SCAN, after its first step), so distances may be a few hundredths of an Å off its own minimum, or still the last one's. One k-point can split bonds that should be equal, by as much as 6% for a soft centre in a narrow gap, and so a splitting of that size doesn't show a real distortion. A guest's move off its site may be false too. Orbitals are Kohn–Sham ones at the supercell's one k-point, which misses the band edges, and count from that functional's own valence-band top with no correction for the cell's charge, so they aren't transition levels. The nearest atoms needn't all be bonded.", "host_band_edges_on_r²SCAN's_structure_with_the_mean_potentials_aligned": {"r²SCAN": {"valence_band_top_eV": 0.0, "conduction_band_bottom_eV": 2.24}, "HSE06": {"valence_band_top_eV": -0.7, "conduction_band_bottom_eV": 2.63}}, "r²SCAN": {"moments_and_shares": "within VASP's atomic spheres", "nearest_atoms_of_the_replaced_atom_Å": {"O": [2.76, 2.76, 2.76, 2.76, 2.76, 2.76, 2.76, 2.76, 2.76, 2.76, 2.76, 2.76]}, "by_charge": {"+1": {"no_atom_moved_in_this_functional": true, "nearest_atoms_Å": {"O": [2.39, 2.41, 2.44, 2.46, 2.52, 2.59, 2.75, 2.91, 2.91, 2.93, 3.0, 3.03]}, "guest_off_its_site_Å": 0.16, "largest_move_of_a_host_atom_Å": 0.41, "the_cell's_moment_μB": 0, "highest_filled_orbital": {"eV": -0.33, "percent_on_the_guest": 0}, "lowest_empty_orbital": {"eV": 2.62, "percent_on_the_guest": 0}}}}, "HSE06": {"moments_and_shares": "Hirshfeld's and Voronoi's, in our DFT code", "nearest_atoms_of_the_replaced_atom_Å": {"O": [2.76, 2.76, 2.76, 2.76, 2.76, 2.76, 2.76, 2.76, 2.76, 2.76, 2.76, 2.76]}, "by_charge": {"+1": {"nearest_atoms_Å": {"O": [2.39, 2.44, 2.46, 2.47, 2.57, 2.62, 2.77, 2.8, 2.95, 2.95, 3.02, 3.04]}, "guest_off_its_site_Å": 0.18, "largest_move_of_a_host_atom_Å": 0.32, "the_cell's_moment_μB": 0, "highest_filled_orbital": {"eV": -0.3, "percent_on_the_guest": 0}, "lowest_empty_orbital": {"eV": 3.92, "percent_on_the_guest": 0}}}}, "DD-RSH-CAM": {"moments_and_shares": "Hirshfeld's and Voronoi's, in our DFT code", "nearest_atoms_of_the_replaced_atom_Å": {"O": [2.76, 2.76, 2.76, 2.76, 2.76, 2.76, 2.76, 2.76, 2.76, 2.76, 2.76, 2.76]}, "by_charge": {"+1": {"nearest_atoms_Å": {"O": [2.45, 2.5, 2.52, 2.54, 2.59, 2.69, 2.7, 2.8, 2.87, 2.91, 2.91, 2.96]}, "guest_off_its_site_Å": 0.14, "largest_move_of_a_host_atom_Å": 0.24, "the_cell's_moment_μB": 0, "highest_filled_orbital": {"eV": -0.24, "percent_on_the_guest": 0}, "lowest_empty_orbital": {"eV": 4.77, "percent_on_the_guest": 0}}, "0": {"nearest_atoms_Å": {"O": [2.44, 2.44, 2.49, 2.53, 2.55, 2.69, 2.69, 2.81, 2.85, 2.92, 2.98, 3.03]}, "guest_off_its_site_Å": 0.18, "largest_move_of_a_host_atom_Å": 0.29, "the_cell's_moment_μB": 1, "moment_on_the_guest_μB": 0.0, "highest_filled_orbital": {"eV": 2.24, "percent_on_the_guest": 0}, "lowest_empty_orbital": {"eV": 4.75, "percent_on_the_guest": 0}}}}}, "structure": {"host": {"relaxed_in": "r²SCAN", "relaxed_by": "our DFT code", "cell": {"a": 3.907}, "sites": [["Sr", "1a", 0, 0, 0], ["Ti", "1b", 0.5, 0.5, 0.5], ["O", "3c", 0, 0.5, 0.5]], "starting_structure": "a measured one from the Crystallography Open Database"}, "defect_in_r²SCAN": {"supercell_vectors_Å": [[3.907, 7.813, 3.907], [3.907, 3.907, -7.813], [-3.907, 7.813, -3.907]], "the_16_nearest_atoms_from_the_guest_by_charge_Å": {"+1": [["O", -1.74, 0.03, -1.64], ["O", -1.66, 0.03, 1.74], ["O", 1.82, -1.63, 0.06], ["O", 0.17, 1.83, -1.63], ["O", -1.54, -2.0, 0.05], ["O", 0.17, 1.92, 1.74], ["O", 0.16, -1.84, -2.04], ["O", -1.95, 2.15, 0.05], ["O", 2.27, 1.82, 0.05], ["O", 0.17, -1.94, 2.18], ["O", 2.18, 0.04, -2.06], ["O", 2.11, 0.03, 2.17], ["Ti", -1.83, -1.94, -1.93], ["Ti", -1.81, -1.94, 1.99], ["Ti", -1.83, 2.0, -1.92], ["Ti", -1.82, 1.99, 1.98]]}}}, "notes": {"on all the methods": ["The perfect crystal gains by a distortion that a defect or a carrier set off in another calculation, so it is probably unstable at 0 K. These numbers count from the undistorted form, and a state whose cell has taken up that distortion comes out too low.", "Charges from +1 to −1 were calculated, in a supercell of 60 atoms whose images lie 9.6 Å apart. There, at one mean-value k-point, away from Γ, VASP relaxed 14 defect structures with PBEsol, and then, with r²SCAN, the best at each charge that the defect held. A relaxation stops, often at its first step in the second functional, once it is predicted to gain under 4 meV more in the first or 8 meV in the second (16 after its first step), and that gain is counted. One that runs out of steps may have up to 50 meV left. The size correction (after Kumagai and Oba) uses a static permittivity taken as over 200. In our DFT code's perturbation theory with r²SCAN a polar vibration is imaginary, at 91i cm⁻¹, so the crystal has no static permittivity of its own, and that vibration is taken as real and very soft. Of the structures in PBEsol, 4 began from random distortions, at a charge of +1. Where PBEsol left other forms near the best there, the lowest few were relaxed in r²SCAN too. That stage found no clearly lower state that is counted.", "The 4f electrons of Gd are held in the core, so any band edge, level or trapping that they would bring is left out. At a charge of −1 the extra electrons spread widely from each of the search's usual starting structures that settled in PBEsol, whose conduction band lies too low. So three distorted starting structures were relaxed again at a k-point where that band lies 0.10 eV higher. None gave a settled structure with those electrons localised in the gap. A DX centre isn't ruled out.", "Only the nearest neighbours are listed, so longer bonds may be left out.", "Every value leaves out spin–orbit coupling, which in r²SCAN narrows the host's gap by 0.02 eV (1%).", "The host was relaxed with its symmetry kept. On a coarser k-mesh that both codes took, VASP's gap with the supercell's PAW files differs from our DFT code's in HSE06 by −0.077 eV (−2.3%), and in DD-RSH-CAM by −0.089 eV (−2.1%). The conduction-band bottom is set by our DFT code's gap, so depths below it from VASP's cells would change by as much against VASP's own.", "DD-RSH-CAM's share of exact exchange comes from the electronic permittivity in r²SCAN, and wasn't made self-consistent. Fitted to the screening in the random-phase approximation on r²SCAN's bands, its inverse range is 1.43 Å⁻¹.", "The search can still miss a lower structure. In 91 settled defects of a random sample, twelve further random starting structures at each charge that they held lowered the least energy at some Fermi level by over 0.1 eV in 11, in r²SCAN's first supercell. The median of those falls was 0.4 eV (17% of the gap), and the largest 1.9 eV. Counting unstable charges too, 27 of 424 states fell by over 0.1 eV. This record's values include no such further random structures.", "To scale any error here, 0.1 eV is 3% of this crystal's gap in HSE06. The tests and other runs of ours that the methods' notes cite mostly used earlier builds of the programs."], "on r²SCAN": ["Aligned by the mean electrostatic potential, HSE06's valence-band top lies 0.70 eV below r²SCAN's, and its conduction-band bottom 0.39 eV above r²SCAN's, whose gap is 2.24 eV with the supercell's settings. Unless it is said below, a deep level stays put while those edges move, so its depth changes by that edge's shift.", "With r²SCAN, VASP also relaxed the states that are stable or nearly so in a larger supercell, of 130 atoms whose images lie 12.4 Å apart, and corrected them likewise. That changed their energies by −0.06 eV at +1. The results include those changes, while the structures are the first cell's. Any other charge takes the change of the nearest one that was repeated. Counting from the valence-band top, the first cell alone gave (+1/0) shallow, under 0.01 eV from the conduction-band bottom by a hydrogen-like model.", "The level (+1/0) is shallow: no deeper state of its electron was found by a search that began in PBEsol, and a hydrogen-like model with a calculated band mass of 0.89 free-electron masses binds it by under 0.01 eV.", "At a charge of +1, it has 10 O at 2.39 to 2.93 Å, where Sr had 12 O at 2.76 Å (of which 2 O are now 3.00 to 3.03 Å away).", "O₂ is taken as no richer than at 1000 K and 1 bar, and all else is at 0 K. When neutral it costs about nothing, so it mixes freely with the host.", "In such a compound of Ti, HSE06's gap may be too wide as well as too narrow, and the levels' depths err with it. The edges' error also passes into the formation energies of charged states, and of those with a shallow or localised carrier.", "The chemical potentials rest on energies at 0 K in r²SCAN, by our DFT code, of the elements, the host and any competing phases, each relaxed within its symmetry and searched for lower magnetic states in small cells. Those phases were picked from lists of known and predicted crystals by earlier calculations and learned potentials' estimates, so one may have been missed. Unmeasured cells that seem to be only the host with a little of the guest weren't counted.", "The formation energy depends only on the difference between the two chemical potentials, and other pairs may give the same.", "In our DFT code's runs too the 4f electrons of Gd were held in the core, which can put a potential that is counted from the metal some tenths of an eV off."], "on HSE06": ["Our DFT code then relaxed the perfect cell and two of the defect's structures in HSE06, on the same lattice. The perfect cell's atoms hardly moved. The valence-band top is the perfect cell's highest level, moved by HSE06's step from its k-point to the true top, and the gap of 3.3 eV is HSE06's by our DFT code.", "At each structure's end our DFT code searched for a lower electronic state, with the net spin free. The atoms were held in that search, so it can miss a state that is lower only once they have moved. For the states that count it found none more than 0.03 eV lower.", "With r²SCAN, VASP also relaxed the states that are stable or nearly so in a larger supercell, of 130 atoms whose images lie 12.4 Å apart, and corrected them likewise. That changed their energies by −0.06 eV at +1. HSE06 wasn't run in that cell, and its energies at those charges are given the same changes. Any other charge takes the change of the nearest one that was repeated.", "As the Fermi level rises through the gap, the defect's charge goes from +1 to 0. (+1/0) is shallow: no deeper state of its electron was found, and a hydrogen-like model with a calculated band mass of 0.89 free-electron masses binds it by under 0.01 eV. No negative state was found to be stable in the gap.", "Counting from the valence-band top, the study from r²SCAN's energies, in the same gap, has (+1/0) shallow, under 0.01 eV from the conduction-band bottom by a hydrogen-like model.", "At a charge of +1, it has 10 O at 2.39 to 2.95 Å, where Sr had 12 O at 2.76 Å (of which 2 O are now 3.03 Å away).", "In HSE06 some of the charge is in a band at a charge of 0, so that state is left out.", "The defect's own relaxation in HSE06 gained 0.14 eV at +1.", "These further numbers aren't settled. A state at a charge of 0 isn't counted, since some of the charge is in a band. If it is counted, then by HSE06's own states, at +1 and 0, (+1/0) lies 0.31 eV inside the conduction band. The energy of so spread an electron depends on the cell. At its one k-point, the perfect crystal's lowest empty level lies 0.43 eV above the conduction-band bottom, and the electron gains up to 0.18 eV by exchange with itself.", "A shallow level's depth isn't the hybrid's own, since the model takes the mass and permittivity that the study in r²SCAN used. In such a compound of Ti, HSE06's gap may be too wide as well as too narrow, and the levels' depths err with it."], "on DD-RSH-CAM": ["Our DFT code then relaxed the perfect cell and two of the defect's structures in DD-RSH-CAM, on the same lattice. The perfect cell's atoms hardly moved. The valence-band top is the perfect cell's highest level, moved by DD-RSH-CAM's step from its k-point to the true top, and the gap of 4.3 eV is DD-RSH-CAM's by our DFT code. DD-RSH-CAM's share of exact exchange falls from 100% at short range to 18% at long range, which is the inverse of the crystal's electronic permittivity, and is half way between at 0.3 Å. Where a band edge is made of d levels whose shell isn't full, DD-RSH-CAM's gap can be far too wide: by 1 to 3 eV in the monoxides from MnO to NiO (Liu et al., 2020, J. Phys.: Condens. Matter 32, 015502). In our tests it is 0.7 eV too wide in TiO₂, whose shell is empty, and in LiCoO₂, whose cobalt has no moment, it is 6.5 eV where HSE06 gives 4.2.", "At each structure's end our DFT code searched for a lower electronic state, with the net spin free. The atoms were held in that search, so it can miss a state that is lower only once they have moved. For the states that count it found none more than 0.03 eV lower.", "With r²SCAN, VASP also relaxed the states that are stable or nearly so in a larger supercell, of 130 atoms whose images lie 12.4 Å apart, and corrected them likewise. That changed their energies by −0.06 eV at +1. DD-RSH-CAM wasn't run in that cell, and its energies at those charges are given the same changes. Any other charge takes the change of the nearest one that was repeated.", "As the Fermi level rises through the gap, the defect's charge goes from +1 to 0. (+1/0) lies 3.94 eV above the valence-band top and 0.33 eV below the conduction-band bottom. No negative state was found to be stable in the gap.", "Counting from the valence-band top, the study from r²SCAN's energies, in HSE06's gap of 3.3 eV, has (+1/0) shallow, under 0.01 eV from the conduction-band bottom by a hydrogen-like model.", "At a charge of +1, it has 12 O at 2.45 to 2.96 Å, where Sr had 12 O at 2.76 Å. At a charge of 0, with one unpaired electron and 78% of the atoms' spin on one Ti, it has 10 O at 2.44 to 2.92 Å, where Sr had 12 O at 2.76 Å (of which 2 O are now 2.98 to 3.03 Å away).", "The defect's own relaxation in DD-RSH-CAM gained 0.16 eV at +1 and 0.51 eV at 0.", "At a charge of 0 the defect can capture a hole from the valence-band top, which frees 3.94 eV. The atoms then move, by 1.7 amu^½ Å in mass-weighted distance, and give 0.75 eV to phonons, so the emission peaks at 3.19 eV. Of that relaxation, 0.12 eV is the correction for the cell's size, mostly for the ions' polarisation beyond it. The motion and its forces are only those within the cell. By the forces that set off that motion, the phonons' mean energy is 94 meV, and so the Huang–Rhys factor is 8.0. That makes the band 0.62 eV wide at half its height in the cold, and 0.64 eV at 300 K. The two states' parabolas cross 3.4 eV up, which is the classical barrier to capture without light. Any error in DD-RSH-CAM's gap passes into these energies. Stiff modes rule the phonons' mean energy, so the Huang–Rhys factor is a lower bound. This isn't the light of a transition within Gd's own d or f shells, which wasn't calculated. This hybrid's light, as it's calculated here, wasn't checked against measurement."]}, "run_times": ["HSE06 single point, with a search for lower states, in our DFT code (60 atoms): 207 s on 8 vCPUs (AMD EPYC).", "HSE06 relaxation, with a search for lower states, in our DFT code, 4 runs (60 atoms): 83 to 1,795 s each on 8 vCPUs (AMD EPYC).", "HSE06 band edges of the host in our DFT code (5 atoms): 6 s on 16 vCPUs (AMD EPYC).", "DD-RSH-CAM single point, with a search for lower states, in our DFT code, 2 runs (60 atoms): 139 to 386 s each on 8 vCPUs (AMD EPYC).", "DD-RSH-CAM relaxation, with a search for lower states, in our DFT code, 4 runs (60 atoms): 120 to 5,163 s each on 8 vCPUs (AMD EPYC, Intel Xeon).", "DD-RSH-CAM band edges of the host in our DFT code (5 atoms): 7 s on 16 vCPUs (AMD EPYC).", "HSE06 single point of a reference in our DFT code, 2 runs (1 to 2 atoms): 17 to 27 s each on 8 vCPUs (AMD EPYC).", "r²SCAN single point, with a search for lower states, in our DFT code, 2 runs (60 atoms): 43 to 110 s each on 8 vCPUs (AMD EPYC, Intel Xeon).", "r²SCAN single point of a reference in our DFT code, 2 runs (1 to 2 atoms): 3 to 6 s each on 8 vCPUs (AMD EPYC)."]}